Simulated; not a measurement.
{"formula": "Li3Pa3VSe8", "space_group": "R-3m", "property": "electric field gradients and quadrupole couplings", "method": {"name": "r²SCAN", "program": "dft", "known_error": "In our tests on 74 crystals, none a known magnet or with a U, 83 quadrupole couplings lay typically 10% from the measured ones, but small ones can be far off, and in four salts with nearly degenerate d orbitals Fe's Mössbauer splittings were mostly 1.6 to 3 times too large."}, "notes": ["The gradients are for atoms at rest. Vzz is the tensor's principal value of largest size. A coupling is the size of eQVzz/h, for the isotope's tabulated quadrupole moment Q (Stone, IAEA, INDC(NDS)-0833, 2021). A site's number counts its element's sites in the structure's order.", "Spin–orbit coupling is left out, which can move the gradients at and beside Pa. In our tests it moved some heavy elements' by next to nothing, and Bi's in Bi₂Se₃ by over half.", "The gradients are those of the magnetic state, whose order, uneven filling of the orbitals or slight distortion can give a site a gradient or an asymmetry that the structure's symmetry forbids. Where it makes a site's atoms differ, the largest is given. An NQR line leaves out the hyperfine field of that order, which would split it.", "The remaining notes are on the crystal's structure and ground state.", "Few compounds of Pa have been made, so a missing competing phase is likelier than usual.", "A partly filled 5f shell has several states in r²SCAN, and a calculation can end in one that is up to 0.1 eV per atom above the lowest, with another gap and another ranking of the magnetic orders.", "r²SCAN puts the filled 5f levels of protactinium too high and the empty ones too low, which can close a gap, and then makes its magnetic order unreliable.", "Without a U, r²SCAN can turn an insulating sulfide or selenide with moments into a metal, as r²SCAN did GaV₄S₈ in our tests, though most such metals had no gap in HSE06 either.", "r²SCAN can give a metal moments that are too large, or that the real one lacks, and can choose the wrong order."], "caution": "Some of these results are doubtful; see the notes after them.", "values": {"sites": {"Li": {"Vzz_1e21_V_per_m2": 0.03}, "Pa": {"Vzz_1e21_V_per_m2": null}, "V": {"Vzz_1e21_V_per_m2": -1.43, "asymmetry": 0.0, "Vzz_axis": "along c", "isotope": "51V", "quadrupole_coupling_size_MHz": 1.79, "highest_NQR_line_MHz": 0.384}, "Se1": {"Vzz_1e21_V_per_m2": 0.67, "asymmetry": 0.0}, "Se2": {"Vzz_1e21_V_per_m2": 4.59, "asymmetry": 0.09}}}, "structure": {"cell": {"a": 8.02, "c": 19.72}, "sites": [["Li", "9d", 0.5, 0, 0.5], ["Pa", "9e", 0.5, 0, 0], ["V", "3a", 0, 0, 0], ["Se", "6c", 0, 0, 0.2458], ["Se", "18h", 0.1572, 0.8428, 0.0812]], "relaxed_in": "r²SCAN", "starting_structure": "a calculated one from the Alexandria database"}, "ground_state": {"method": "r²SCAN", "program": "dft", "energy_above_hull_meV_per_atom": 38, "magnetic_order": "ferromagnetic", "kind_of_order_is_decided_in_this_method": false}, "notes_on_the_results": {"notes": ["In 10²¹ V/m², Vzz comes out as +13.0 (asymmetry 0.40) at Pa. That isn't given as a value, since the f shell may be partly filled, and this calculation can't be relied on for which of its orbitals are filled.", "By Löwdin's projections, V's d orbitals hold 3.72 electrons, and dxy + dx²−y² − (dxz + dyz)/2 − dz² is −0.07, with z along the axis of Vzz. These counts move charge from anions to cations, so they compare only between sites with like neighbours, and to about 0.03 electron. A positive imbalance makes Vzz more positive, but uneven p orbitals, which aren't counted, often outweigh it.", "At Li, Se1 and Se2, a coarser mesh of k-points may change the gradient by up to a quarter, or by 0.04 × 10²¹ V/m² where it is small.", "At Li the asymmetry comes out as 0.18, and 7Li's coupling and highest NQR line as 0.026 and 0.013 MHz. Only Vzz is given as a value, and it shows only that the gradient is near zero, since in a metal so small a one may be mostly the k-mesh's noise.", "The remaining notes are on the crystal's structure and ground state.", "The ground state's moments on protactinium are the spins alone, without the orbital moments that spin–orbit coupling brings. The real moments on protactinium, and their order, may be quite different, or they may vanish.", "The magnetic order is undecided, since the lowest states are too close to rank with confidence.", "Spin–orbit coupling takes the ground state's density of states at the Fermi level from 0.49 to 0.68 per eV per atom. So large a change may come from a sharp peak, and is then unreliable."]}, "run_times": {"this_property": ["r²SCAN single point with electric field gradients, 2 runs (15 atoms, spin-polarised): 55 s (6×6×6 k-mesh) and 2.3 min (8×8×8 k-mesh) on 16 vCPUs (Intel Xeon).", "r²SCAN single point (15 atoms, 400 k-points, spin-polarised): 2.3 min on 16 vCPUs (Intel Xeon).", "Together these used 89 vCPU-minutes."]}}